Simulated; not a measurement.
{"series": "Capture at the levels of Mn_Ga–v_Ga in wurtzite GaN", "what_changes": "the charge", "about": "These values are gathered from the members' own records, and the series may have further members that aren't given here. A pair of members is compared in the methods that have both. The methods disagree on it if two put it in opposite orders, each by more than any stated margin, and it's otherwise too close to tell if one is within that margin. Signs are counted likewise. A percentage is null where the mean size is within the margin. Agreement between methods doesn't show that they're right.", "quantities": [{"quantity": "the level above the valence band, in eV", "methods_and_checks": ["DFT, in supercells of 120 to 224 sites, with the screened hybrid HSE06, r²SCAN with 1/ε∞ of exact exchange (DD-r²SCAN), the middle-range hybrid HISS and plain r²SCAN. Each has its own band edges and its own curves, along the line between the two charges' minima. A small v is a vacancy. HSE06's levels passed their lab check, missing 55 measured ones, mostly in Si, Ge and GaN, by 0.13 eV on average (10% of the gap), while HISS's and r²SCAN's failed it. HSE06's differences within a host missed by 0.14 eV, nearly their own mean size, its only three in oxides were about 0.4 eV too shallow, and no gate oxide or silicon nitride was checked."], "members": [{"member": "(+2/+1)", "note": "Its own record has further notes. It's outside the gap in r²SCAN.", "HSE06": 0.55, "HISS": 1.04, "r²SCAN": 0.0}, {"member": "(+1/0)", "note": "Its own record has further notes.", "HSE06": 0.97, "DD-r²SCAN": 1.11, "HISS": 0.85, "r²SCAN": 0.98}, {"member": "(0/-1)", "note": "Its own record has further notes.", "DD-r²SCAN": 1.71, "HISS": 1.85, "r²SCAN": 0.97}, {"member": "(-1/-2)", "note": "Its own record has further notes.", "HSE06": 1.82, "DD-r²SCAN": 2.12, "HISS": 2.26, "r²SCAN": 1.56}, {"member": "(-2/-3)", "note": "Its own record has further notes.", "HSE06": 2.32, "DD-r²SCAN": 2.45, "HISS": 2.37, "r²SCAN": 2.17}]}, {"quantity": "the mean of the two charges' relaxation energies, in eV", "methods_and_checks": ["DFT, in supercells of 120 to 224 sites, with the screened hybrid HSE06, r²SCAN with 1/ε∞ of exact exchange (DD-r²SCAN), the middle-range hybrid HISS and plain r²SCAN. Each has its own band edges and its own curves, along the line between the two charges' minima. A small v is a vacancy. These missed their lab check: 20 in HSE06, mostly in GaN, were too large by 0.17 eV on average (53% of their mean), as an offset and not a factor, though changes within a host were good to 28%."], "members": [{"member": "(+2/+1)", "note": "Its own record has further notes. In r²SCAN Mn_Ga–v_Ga(+1) changes its electronic state on the way to the conduction band, probably as its remaining hole hops to the carrier's atom.", "HSE06": 0.63, "DD-r²SCAN": 0.67, "HISS": 0.75, "r²SCAN": 0.45}, {"member": "(+1/0)", "note": "Its own record has further notes.", "HSE06": 0.72, "DD-r²SCAN": 0.72, "HISS": 0.77, "r²SCAN": 0.63}, {"member": "(0/-1)", "note": "Its own record has further notes. In HISS Mn_Ga–v_Ga(-1) changes its electronic state on the way to the conduction band, probably as its remaining hole hops to the carrier's atom.", "DD-r²SCAN": 0.61, "HISS": 0.72}, {"member": "(-1/-2)", "note": "Its own record has further notes.", "HSE06": 0.59, "DD-r²SCAN": 0.63, "HISS": 0.72, "r²SCAN": 0.53}, {"member": "(-2/-3)", "note": "Its own record has further notes.", "HSE06": 0.66, "DD-r²SCAN": 0.64, "HISS": 0.67, "r²SCAN": 0.58}]}, {"quantity": "the classical barrier to capturing an electron, in eV, where the level is in the gap and the curves give one under 2.5", "methods_and_checks": ["DFT, in supercells of 120 to 224 sites, with the screened hybrid HSE06, r²SCAN with 1/ε∞ of exact exchange (DD-r²SCAN), the middle-range hybrid HISS and plain r²SCAN. Each has its own band edges and its own curves, along the line between the two charges' minima. A small v is a vacancy. These missed their lab check: half of 16 in HSE06 were 0.12 to 2.3 eV where the measured activation energy is under 0.09, so a high one doesn't show that the real capture is slow."], "members": [{"member": "(+2/+1)", "note": "Its own record has further notes. HSE06's is 1.6 to over 2.5, by where the extension begins. DD-r²SCAN's and HISS's rest on an extended curve. In HSE06 the range of the electron's barrier includes an extension from a point at which two orbitals seem to mix, which tends to be too high."}, {"member": "(+1/0)", "note": "Its own record has further notes. HSE06's, DD-r²SCAN's, HISS's and r²SCAN's rest on an extended curve."}, {"member": "(0/-1)", "note": "Its own record has further notes. HSE06's is 0.6 to 1.2, by where the extension begins. DD-r²SCAN's and r²SCAN's rest on an extended curve. In HSE06 the range of the electron's barrier includes an extension from a point at which two orbitals seem to mix, which tends to be too high."}, {"member": "(-1/-2)", "note": "Its own record has further notes. HSE06's, DD-r²SCAN's and HISS's rest on an extended curve.", "r²SCAN": 0.01}, {"member": "(-2/-3)", "note": "Its own record has further notes.", "HSE06": 0.01, "r²SCAN": 0.07}]}, {"quantity": "the classical barrier to capturing a hole, in eV, where the level is in the gap and the curves give one under 2.5", "methods_and_checks": ["DFT, in supercells of 120 to 224 sites, with the screened hybrid HSE06, r²SCAN with 1/ε∞ of exact exchange (DD-r²SCAN), the middle-range hybrid HISS and plain r²SCAN. Each has its own band edges and its own curves, along the line between the two charges' minima. A small v is a vacancy. These missed their lab check: half of 16 in HSE06 were 0.12 to 2.3 eV where the measured activation energy is under 0.09, so a high one doesn't show that the real capture is slow."], "members": [{"member": "(+2/+1)", "note": "Its own record has further notes.", "HSE06": 0.0, "DD-r²SCAN": 0.01, "HISS": 0.03}, {"member": "(+1/0)", "note": "Its own record has further notes. HSE06's, DD-r²SCAN's and HISS's rest on an extended curve.", "HSE06": 0.05, "HISS": 0.03, "r²SCAN": 0.08}, {"member": "(0/-1)", "note": "Its own record has further notes. HISS's rests on an extended curve. In HSE06 the carrier moves to other atoms on the way to the valence band, and the curves follow it."}, {"member": "(-1/-2)", "note": "Its own record has further notes. HSE06's, DD-r²SCAN's and HISS's rest on an extended curve."}, {"member": "(-2/-3)", "note": "Its own record has further notes. HSE06's, DD-r²SCAN's and HISS's rest on an extended curve."}]}]}